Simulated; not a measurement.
{"defect": "Au in place of Si", "passivant": "H", "place": "3.0 Å into the Si₀.₇₅Ge₀.₂₅ from interface 1, the upper (001) face of Si₀.₇₅Ge₀.₂₅ under SiO₂", "stack": "HfO₂/SiO₂ on Si₀.₇₅Ge₀.₂₅(001)", "series": ["H beside an impurity on one Si site of Si₀.₇₅Ge₀.₂₅ (at Si77) in a stack of HfO₂/SiO₂ on Si₀.₇₅Ge₀.₂₅(001), by the impurity"], "model": "The clean cell has 289 atoms and is 10.9 × 10.9 Å in the plane. It repeats 16 Å of Si₀.₇₅Ge₀.₂₅, 6 Å of amorphous SiO₂, 10 Å of amorphous HfO₂ and 6 Å of amorphous SiO₂, with no vacuum. The cell is a periodic stack of 16 Å of Si₀.₇₅Ge₀.₂₅(001), at Si's r²SCAN lattice in the plane, and 10 Å of amorphous HfO₂, of about 9.5 g/cm³, with 6 Å of amorphous SiO₂ between them on each side. The alloy is ordered, and its outermost plane on each face is all Si. The channel's two faces have 24 Si–O and 4 Si–H bonds, and 2 Si–Si between their own atoms. The film has just enough oxygen to close every shell. The learned potentials NEP89 and PET-MAD melted the film and cooled it over about 160 ps, with restraints that kept the faces' chosen bonds, the layers and a small dipole, and kept it from crystallising. It was chosen from several such quenches for a clean gap and a weak field in the channel, in r²SCAN, as HfO₂/SiO₂ on Si(001), whose elements were then changed. r²SCAN made and undid 12 defects in it, to let it settle, and relaxed its atoms and its period. A real interface has many local structures, and this is only one model.", "method": "Plane-wave PAW DFT in our DFT code, with waves that fade out about a cutoff of 510 eV and end at 561, the one k-point (¼, ¼, ¼) and 0.01 eV of Gaussian smearing. The meta-GGA r²SCAN and the screened hybrid HSE06 each relaxed all the atoms, at a fixed lattice. The learned potential PET-MAD, which knows no charge, relaxed 46 starts of the bare defect and 74 with the passivant, and proposed their forms. Rough neutral single points, and then the relaxed states' orbitals, suggested which charges could be stable with the Fermi level between about -0.2 and 1.2 eV on HSE06's scale below. No charge past ±4 was tried, nor past ±2 in a cell that differs from the clean one only by an O atom or an added H. r²SCAN relaxed the likeliest forms, and any that were built by rule, with the charge +3, +2, +1, 0, −1, −2 or −3 when bare and +2, +1, 0, −1, −2, −3 or −4 with the passivant. In each charge that the bare defect or the passivated one held, it also relaxed any new form among the lowest two that another learned potential found from those forms and 32 or more distortions. For the bare and the passivated defect that search had two rounds, whose starts and forms are counted together, repeats included. The second had more and other distortions, and handed up to twice as many forms to r²SCAN. HSE06 relaxed the lowest of them, and further starts. Each charge's lowest state was then solved again with a free spin and a search for lower electronic states. A charge counts only if it stays at the defect, and its periodic images are removed by this study's own solution of Komsa and Pasquarello's model for layered dielectrics. The single points are only of the charges that HSE06 holds. So small a cell can't show a shallow level. A layer's band edges are calculated apart, in the same functional on a k-mesh, and lined up by the potential at its inner atoms. They are the bulk material's, and lack a thin layer's confinement, though a monolayer's are those of the lone sheet. A crystal's have r²SCAN's shift from spin–orbit coupling, which nothing else has, and a glass's lie in the tails of its bands. No energy has vibrations or temperature.", "known_errors": "Against 10 measured activation energies of H₂'s reaction with dangling bonds and of the H's loss, with zero-point terms, HSE06 was 0.35 eV off on average (16% of their size). That missed our marks, but beat predicting no change between like cases. The others' mean misses were: HISS 0.36 eV (17%), r²SCAN 0.39 eV (18%). At the Si and Ge of a channel, its barriers counted from H₂ in the gas were on average 0.33 eV too low (21%), and its energies to free an H atom 0.48 eV too high (18%). Some of the measured barriers count from H₂ dissolved in the oxide, which could move that first error by 0.1 eV (6%) either way. Those are all in Si, SiGe, SiC or SiO₂, and no other material's, passivant's or step's energy was checked. r²SCAN's anharmonic X–H stretches were on average 2.6% from 12 measured ones, some of them on free surfaces. That failed our check, as it did no better between like cases than predicting no change. Against 10 measured levels of dangling bonds at Si and SiC under SiO₂, HSE06 was 0.58 eV off on average (28% of the gap). That failed our check, as it did no better between like cases than predicting no change. On Si its +1/0 levels were on average 0.31 eV too low (28%), and its 0/−1 levels 0.13 eV too high (12%). On SiC those of a C adatom over a second-layer C, which may not be the measured centre, were 2.01 eV too high (62%). Against 46 measured levels of main-group defects in bulk crystals, placed in the middle of such stacks' channels, HSE06 gave a value for 43, and was 0.13 eV off on average (7% of the gap). That missed our marks, but beat predicting no change between like cases. Against 24 measured levels of transition metals placed likewise, HSE06 was 0.18 eV off on average (13% of the gap). That passed our check. Against 9 measured levels in insulators, which are less surely assigned, HSE06 gave a value for 7, and was 0.54 eV off on average (8% of the insulator's calculated gap), mostly too low. That missed our marks, but beat predicting no change between like cases. Against 36 measured valence offsets at insulators, HSE06 was 0.73 eV off on average (36% of their size), mostly too low. That missed our marks, but beat predicting no change between like cases. HSE06's isotropic hyperfine couplings were a median of 22% from 9 measured ones. That missed our marks, but beat predicting no change between like cases. This stack's HSE06 barrier for holes from amorphous HfO₂ into amorphous SiO₂, as a mean over its interfaces, is 0.54 eV (53%) under the median of 2 laboratories' measurements. A 4×4 k-mesh moved r²SCAN's formation energies of seven defects by up to 0.03 eV (about 1%) in a stack on Si that is 12 Å wide, and a Si vacancy's by 0.18 eV (about 5%) in one of 11 Å. The search for forms had one round unless the method says two, and it can miss a lower one, above all in a glass. After one round, a harder search put some charge over 0.1 eV lower in r²SCAN in 18 of 70 random defects, by 0.55 eV on average (19% of those formation energies) and up to 1.3. After two, a third round did so in 8 of 50 others, by 0.47 eV on average (23% of those formation energies) and up to 1.0. A state with fewer than two unpaired electrons had our DFT code's light search for lower electronic states, and its standard one lowered none of 180 such states. In 139 defects, VASP's r²SCAN levels on the same structures differed by 0.02 eV on average (0.8% of the first layer's HSE06 gap). In 73 cases drawn at random, a wider search from another seed found a passivated form over 0.1 eV lower in r²SCAN for 21, by up to 3.44 eV (74% of its binding energy). In 69 cases, VASP's r²SCAN binding energy on the same structures differed by 0.03 eV on average (0.5%).", "notes": ["The lone interstitial: In HSE06's charge +1 it brings the new bonds Si39–H290 and Si47–H290. In HSE06's charge −1 it brings the new bond Si52–H290.", "At a level outside the gap of Si₀.₇₅Ge₀.₂₅, one of the two charges would in time give its carrier to those bands. It stays at the defect here, since this thin cell's gap is wider or its own atoms hold it.", "Bare: In r²SCAN charge −2 has another spin than in HSE06.", "With the passivant: In charge 0 the atoms ended in different forms in HSE06 and r²SCAN, so part of their difference is one of structure."], "conventions": "Edges, levels and orbitals count from each functional's own valence edge of Si₀.₇₅Ge₀.₂₅, where that layer comes nearest to the bare defect, though a lone interstitial inside that layer counts from the edge at its own place. A built-in field makes that edge vary with depth, which moves any energy that changes the charge. A binding energy is what it takes to remove the passivant, and a reaction energy is negative where passivation gives energy off. An energy at an edge or at mid-gap has the Fermi level there in Si₀.₇₅Ge₀.₂₅, and each defect in its lowest held charge. Atoms keep their numbers in the clean stack, added ones follow those, and z runs across the layers. Each near atom is at its periodic image nearest the defect, so a bond may cross the cell's edge. An IAO charge is an atom's charge in our DFT code's intrinsic atomic orbitals.", "band_edges_eV": {"HSE06": {"Si₀.₇₅Ge₀.₂₅": {"valence": 0.0, "conduction": 0.91}, "amorphous SiO₂": {"valence": -4.23, "conduction": 3.24}, "amorphous HfO₂": {"valence": -3.47, "conduction": 2.09}}, "HISS": {"Si₀.₇₅Ge₀.₂₅": {"valence": 0.0, "conduction": 1.17}, "amorphous SiO₂": {"valence": -4.74, "conduction": 3.8}, "amorphous HfO₂": {"valence": -3.92, "conduction": 2.44}}, "TASK": {"Si₀.₇₅Ge₀.₂₅": {"valence": 0.0, "conduction": 0.84}, "amorphous SiO₂": {"valence": -4.0, "conduction": 4.5}, "amorphous HfO₂": {"valence": -3.19, "conduction": 2.12}}, "r²SCAN": {"Si₀.₇₅Ge₀.₂₅": {"valence": 0.0, "conduction": 0.57}, "amorphous SiO₂": {"valence": -3.61, "conduction": 2.75}, "amorphous HfO₂": {"valence": -2.93, "conduction": 1.52}}, "G₀W₀ from HSE06, in the bulk crystal, on HSE06's scale, with no like correction to the defect's levels": {"known_error": "G₀W₀'s edges aren't shown to be better than the hybrids'. It has no vertex terms or vibrations, its gap of Si is 1.41 eV, or 26% over the 1.12 measured at room temperature, and a start from r²SCAN made seven crystals' gaps 6 to 15% narrower.", "Si₀.₇₅Ge₀.₂₅": {"valence": -0.55, "conduction": 0.63}}}, "binding_energy_eV": {"against a free H atom": {"with both in charge +1": {"HSE06": 2.11, "HISS": 2.21}, "with both in charge 0": {"HSE06": 2.16, "HISS": 2.28, "r²SCAN": 2.16}, "with both in charge −1": {"HSE06": 1.87, "HISS": 2.02, "r²SCAN": 1.9}, "with both in charge −2": {"HSE06": 1.96, "HISS": 2.01, "r²SCAN": 1.88}, "at the valence edge": {"HSE06": 2.16, "HISS": 2.28, "r²SCAN": 2.16}, "at mid-gap": {"HSE06": 1.94, "HISS": 2.09, "r²SCAN": 1.99}, "at the conduction edge": {"HSE06": 1.87, "HISS": 2.02, "r²SCAN": 1.9}}, "against interstitial H, as found at one place 6.6 Å into the Si₀.₇₅Ge₀.₂₅": {"at the valence edge, where HSE06 gives that the charge +1": {"HSE06": 0.97, "r²SCAN": 1.07}, "at mid-gap, where HSE06 gives that the charge +1": {"HSE06": 1.21, "r²SCAN": 1.18}, "at the conduction edge, where HSE06 gives that the charge −1": {"HSE06": 0.76, "r²SCAN": 0.82}}}, "reaction_energy_at_mid-gap_eV": {"exchanging atoms with H₂ molecules": {"HSE06": 0.32, "HISS": 0.17, "r²SCAN": 0.34}}, "effect on the gap of Si₀.₇₅Ge₀.₂₅": {"bare, it has a deep level in the gap; with the passivant, it has a deep level in the gap": ["HSE06", "HISS", "TASK", "r²SCAN"]}, "lowest_held_charges_as_the_Fermi_level_rises_through_that_gap": {"bare": {"HSE06": ["0", "−1"], "HISS": ["0", "−1"], "TASK": ["0", "−1"], "r²SCAN": ["0", "−1"]}, "passivated": {"HSE06": ["0", "−1"], "HISS": ["0", "−1"], "TASK": ["0", "−1"], "r²SCAN": ["0", "−1"]}}, "charge_transition_levels_eV": {"bare": {"+1/0": {"HSE06": -0.16, "HISS": -0.13, "TASK": -0.26}, "0/−1": {"HSE06": 0.24, "HISS": 0.4, "TASK": 0.12, "r²SCAN": 0.11}, "−1/−2": {"HSE06": 1.04, "HISS": 1.24, "TASK": 1.01}}, "passivated": {"+1/0": {"HSE06": -0.22, "HISS": -0.2, "TASK": -0.35, "r²SCAN": -0.29}, "0/−1": {"HSE06": 0.53, "HISS": 0.66, "TASK": 0.42, "r²SCAN": 0.38}, "−1/−2": {"HSE06": 0.96, "HISS": 1.25, "TASK": 1.01}}}, "agreement_of_the_functionals": {"spread_of_the_binding_energy_at_mid-gap": "0.15 eV, or 8% of HSE06's binding energy", "all_give_the_reaction_with_the_elements_one_sign": true}, "bare_at_mid-gap_in_HSE06": [{"charge": "−1", "net_spin_moment_mu_B": 0, "atoms": [{"atom": "Au290", "bonds_angstrom": {"Si85": 2.394, "Si69": 2.398, "Si82": 2.398, "Si66": 2.421}, "bond_angles_degrees": [99.8, 102.4, 109.1, 109.5, 117.8, 118.4], "iao_charge": 0.65}], "new_bonds_angstrom": {"Si66–Au290": 2.42, "Si69–Au290": 2.4, "Si82–Au290": 2.4, "Si85–Au290": 2.39}, "largest_move_of_a_host_atom_angstrom": {"within 5 Å": 0.2, "beyond": 0.25}, "localised_orbitals": [{"eV": 1.17, "spin": "both", "filling": 0.0, "share_on_the_near_atoms": 0.69, "largest_shares": {"Au290": 0.18, "Si69": 0.13, "Si66": 0.09, "Si82": 0.05}}], "included_correction_for_periodic_images_eV": -0.04}], "passivated_in_HSE06": [{"charge": "+1", "net_spin_moment_mu_B": 1, "atoms": [{"atom": "Au290", "bonds_angstrom": {"H291": 1.737, "Si82": 2.362, "Si85": 2.474, "Si69": 2.499}, "bond_angles_degrees": [83.0, 90.2, 106.1, 106.6, 110.6, 155.8], "iao_charge": 0.65}, {"atom": "H291", "bonds_angstrom": {"Si66": 1.664, "Au290": 1.737}, "bond_angles_degrees": [103.8], "iao_charge": -0.13}], "new_bonds_angstrom": {"Si66–H291": 1.66, "Si69–Au290": 2.5, "Si82–Au290": 2.36, "Si85–Au290": 2.47, "Au290–H291": 1.74}, "largest_move_of_a_host_atom_angstrom": {"within 5 Å": 0.31, "beyond": 0.19}, "hirshfeld_spins": {"Si85": 0.24, "Au290": 0.2, "Si69": 0.06, "Si82": 0.05}, "hyperfine_couplings_MHz": [{"atom": "Si85", "isotope": "Si-29", "isotropic": -158.5, "principal_values": [-230.5, -123.2, -121.7]}, {"atom": "Au290", "isotope": "Au-197", "isotropic": -41.1, "principal_values": [-58.7, -55.9, -8.8]}, {"atom": "Si88", "isotope": "Si-29", "isotropic": -38.7, "principal_values": [-48.7, -33.7, -33.7]}, {"atom": "Si82", "isotope": "Si-29", "isotropic": -32.1, "principal_values": [-45.1, -26.0, -25.3]}], "localised_orbitals": [{"eV": 0.01, "spin": "down", "filling": 0.0, "share_on_the_near_atoms": 0.66, "largest_shares": {"Si85": 0.19, "Au290": 0.15, "Si69": 0.09, "Ge74": 0.04}}, {"eV": 0.21, "spin": "up", "filling": 0.0, "share_on_the_near_atoms": 0.59, "largest_shares": {"Si69": 0.14, "Au290": 0.12, "Si82": 0.06, "Si66": 0.04}}, {"eV": 0.32, "spin": "down", "filling": 0.0, "share_on_the_near_atoms": 0.64, "largest_shares": {"Au290": 0.14, "Si69": 0.11, "Si82": 0.08, "Si66": 0.06}}], "included_correction_for_periodic_images_eV": -0.1}, {"charge": "0", "net_spin_moment_mu_B": 0, "atoms": [{"atom": "Au290", "bonds_angstrom": {"H291": 1.994, "Si82": 2.346, "Si85": 2.348, "Si69": 2.41}, "bond_angles_degrees": [79.6, 100.1, 100.5, 105.4, 128.1, 128.2], "iao_charge": 0.53}, {"atom": "H291", "bonds_angstrom": {"Si66": 1.5, "Au290": 1.994}, "bond_angles_degrees": [154.9], "iao_charge": -0.14}], "new_bonds_angstrom": {"Si66–H291": 1.5, "Si69–Au290": 2.41, "Si82–Au290": 2.35, "Si85–Au290": 2.35, "Au290–H291": 1.99}, "largest_move_of_a_host_atom_angstrom": {"within 5 Å": 0.36, "beyond": 0.35}, "localised_orbitals": [{"eV": 0.67, "spin": "both", "filling": 0.0, "share_on_the_near_atoms": 0.66, "largest_shares": {"Au290": 0.16, "Si69": 0.16, "Si82": 0.12, "Si90": 0.04}}], "included_correction_for_periodic_images_eV": 0.0, "near_atoms_angstrom": {"H291": [-0.45, 0.44, -0.77], "Au290": [0.45, -0.44, 0.77], "Si69": [1.28, -1.79, -1.05], "Si66": [-1.46, 1.34, -1.42], "Si82": [-1.28, -1.82, 1.55], "Si85": [1.56, 1.28, 1.92], "Ge62": [2.59, -0.26, -2.44], "Si76": [-2.63, 2.59, 0.18], "Ge80": [2.7, 2.54, 0.24], "Si63": [-0.02, 2.65, -2.67], "Si58": [-2.77, -0.16, -2.67], "Si61": [-0.01, -2.98, -2.58], "Si90": [-2.88, -0.48, 2.69], "Si78": [2.73, -2.99, 0.37], "Si71": [1.34, 3.88, -1.19], "Ge53": [1.33, 1.18, -3.95], "Si94": [3.26, 0.09, 2.96], "Si50": [-1.38, -1.58, -3.92], "Si93": [-0.59, -3.55, 2.95]}}, {"charge": "−1", "net_spin_moment_mu_B": 1, "atoms": [{"atom": "Au290", "bonds_angstrom": {"H291": 1.985, "Si82": 2.334, "Si85": 2.337, "Si69": 2.412}, "bond_angles_degrees": [78.4, 100.8, 103.4, 106.9, 122.1, 128.6], "iao_charge": 0.51}, {"atom": "H291", "bonds_angstrom": {"Si66": 1.496, "Au290": 1.985}, "bond_angles_degrees": [156.4], "iao_charge": -0.12}], "new_bonds_angstrom": {"Si66–H291": 1.5, "Si69–Au290": 2.41, "Si82–Au290": 2.33, "Si85–Au290": 2.34, "Au290–H291": 1.99}, "largest_move_of_a_host_atom_angstrom": {"within 5 Å": 0.34, "beyond": 0.33}, "hirshfeld_spins": {"Si69": 0.21, "Au290": 0.2, "Si82": 0.11, "Si90": 0.04}, "hyperfine_couplings_MHz": [{"atom": "Si69", "isotope": "Si-29", "isotropic": -170.1, "principal_values": [-234.0, -139.0, -137.2]}, {"atom": "Si82", "isotope": "Si-29", "isotropic": -83.6, "principal_values": [-112.9, -69.9, -68.1]}, {"atom": "Au290", "isotope": "Au-197", "isotropic": -45.5, "principal_values": [-64.4, -58.2, -14.0]}, {"atom": "Si90", "isotope": "Si-29", "isotropic": -52.2, "principal_values": [-63.1, -47.2, -46.3]}], "localised_orbitals": [{"eV": 0.41, "spin": "up", "filling": 1.0, "share_on_the_near_atoms": 0.62, "largest_shares": {"Si69": 0.15, "Au290": 0.14, "Si82": 0.09, "Si90": 0.04}}, {"eV": 1.13, "spin": "down", "filling": 0.0, "share_on_the_near_atoms": 0.68, "largest_shares": {"Si69": 0.18, "Au290": 0.16, "Si82": 0.1, "Si90": 0.04}}], "included_correction_for_periodic_images_eV": -0.04}, {"charge": "−2", "net_spin_moment_mu_B": 0, "atoms": [{"atom": "Au290", "bonds_angstrom": {"H291": 1.604, "Si82": 2.376, "Si69": 2.396, "Si85": 2.402, "Si66": 2.437}, "iao_charge": 0.8}, {"atom": "H291", "bonds_angstrom": {"Au290": 1.604}, "iao_charge": -0.15}], "new_bonds_angstrom": {"Si66–Au290": 2.44, "Si69–Au290": 2.4, "Si82–Au290": 2.38, "Si85–Au290": 2.4, "Au290–H291": 1.6}, "largest_move_of_a_host_atom_angstrom": {"within 5 Å": 0.14, "beyond": 0.21}, "localised_orbitals": [{"eV": 0.85, "spin": "both", "filling": 1.0, "share_on_the_near_atoms": 0.64, "largest_shares": {"Au290": 0.14, "Si66": 0.14, "Si69": 0.11, "Si76": 0.05}}], "included_correction_for_periodic_images_eV": -0.22}], "hydrogen's_vibrations_in_r²SCAN": {"charge": "0", "harmonic_modes_of_its_H_with_all_other_atoms_held_per_cm": [433, 688, 1701], "their_zero_point_energy_eV": {"H": 0.175, "D": 0.124}}, "higher_forms_with_the_passivant": {"charge 0": {"r²SCAN": [{"eV_higher": 0.09, "net_spin_moment_mu_B": 0, "new_bonds_angstrom": {"Si66–Au290": 2.49, "Si69–H291": 1.79, "Si82–Au290": 2.44, "Si85–Au290": 2.36, "Au290–H291": 1.69}}]}, "charge −1": {"HSE06": [{"eV_higher": 0.04, "net_spin_moment_mu_B": 1, "new_bonds_angstrom": {"Si66–Au290": 2.47, "Si69–Au290": 2.46, "Si82–Au290": 2.36, "Si85–H291": 1.79, "Au290–H291": 1.67}}], "r²SCAN": [{"eV_higher": 0.04, "net_spin_moment_mu_B": 1, "new_bonds_angstrom": {"Si66–Au290": 2.47, "Si69–Au290": 2.46, "Si82–Au290": 2.36, "Si85–H291": 1.8, "Au290–H291": 1.67}}]}, "charge −2": {"r²SCAN": [{"eV_higher": 0.04, "net_spin_moment_mu_B": 0, "new_bonds_angstrom": {"Si66–H291": 1.5, "Si69–Au290": 2.38, "Si82–Au290": 2.33, "Si85–Au290": 2.33, "Au290–H291": 1.94}}, {"eV_higher": 0.08, "net_spin_moment_mu_B": 0, "new_bonds_angstrom": {"Si66–Au290": 2.43, "Si69–Au290": 2.43, "Si82–Au290": 2.42, "Si85–Au290": 2.38, "Au290–H291": 1.61}}, {"eV_higher": 0.17, "net_spin_moment_mu_B": 0, "new_bonds_angstrom": {"Si66–Au290": 2.4, "Si69–H291": 1.5, "Si82–Au290": 2.34, "Si85–Au290": 2.33, "Au290–H291": 1.9}}]}}, "charges_tried_and_not_held_with_the_passivant": {"HSE06": {"+2": "a hole lay in the stack's own filled states, wholly or in part"}, "r²SCAN": {"+2": "a hole lay in the stack's own filled states, wholly or in part", "−3": "the charge or a change of bonds went elsewhere in the stack", "−4": "the charge or a change of bonds went elsewhere in the stack"}}, "run_times": ["r²SCAN relaxation in our DFT code, 18 runs (289 to 290 atoms): 197 to 582 s each on 16 vCPUs (AMD EPYC, Intel Xeon).", "search of the defect's forms with the learned potential PET-MAD, 6 runs (289 to 290 atoms): 291 to 752 s each on 16 vCPUs (AMD EPYC).", "r²SCAN single point with a search for lower states in our DFT code, 4 runs (289 to 290 atoms): 242 to 362 s each on 32 vCPUs (AMD EPYC).", "r²SCAN rough single points on the proposed forms in our DFT code, 14 runs (289 to 290 atoms): 171 to 598 s each on 16 vCPUs (AMD EPYC, Intel Xeon).", "r²SCAN relaxation in our DFT code, 81 runs (289 to 290 atoms): 16 to 65 s each on one H100.", "relaxations with a learned potential, and not DFT, 20 runs (289 to 290 atoms): 3 to 14 s each on one shared H100.", "r²SCAN single point with a search for lower states in our DFT code, 7 runs (289 to 290 atoms): 21 to 93 s each on one H100.", "HSE06 relaxation in our DFT code (289 atoms): 642 s on 32 vCPUs (AMD EPYC).", "HSE06 single point with a search for lower states in our DFT code, 3 runs (289 to 290 atoms): 76 to 87 s each on one H200.", "HSE06 relaxation in our DFT code, 20 runs (289 to 290 atoms): 28 to 129 s each on one H100.", "HSE06 single point with a search for lower states in our DFT code, 9 runs (289 to 290 atoms): 73 to 92 s each on one H100.", "HISS single point with a search for lower states in our DFT code, 9 runs (289 to 290 atoms): 97 to 124 s each on one H100.", "TASK single point with a search for lower states in our DFT code, 8 runs (289 to 290 atoms): 22 to 41 s each on one H100.", "TASK single point with a search for lower states in our DFT code (289 atoms): 222 s on 32 vCPUs (AMD EPYC).", "r²SCAN displacements of hydrogen in our DFT code (290 atoms): 880 s on 16 vCPUs (Intel Xeon).", "r²SCAN relaxation in our DFT code, 6 runs (290 atoms): 275 to 592 s each on 32 vCPUs (AMD EPYC).", "HSE06 relaxation in our DFT code, 3 runs (290 atoms): 25 to 29 s each on one H200."]}